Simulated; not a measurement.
{"formula": "NiSbF", "space_group": "Pmmn", "property": "magnetic ground state among collinear orders", "method": {"name": "r²SCAN", "program": "dft", "known_error": "On oxides and halides that come out as metals without a U in our tests, it told rightly whether a magnet has a net moment or is an antiferromagnet in 25 of 44, and gave moments to 32 of 38 that have no magnetic order. Its competing phases and elements may have used one too. Put on one zero, their energies agreed within 0.13 meV per atom in nine of ten, but about one magnetic run in fifty ended in another state."}, "notes": ["The moments are spins alone, and a site's is that within a sphere whose radius is about 0.4 of its atom's shortest bond.", "The values with spin–orbit coupling rest on a further run, with no atom moved and the spins started along c. All the others leave it out.", "Moments that are too large can reverse the polarisation's sign, as they do in iron.", "In our tests r²SCAN made most magnetic metals' net moments too large, a few by over half. A weak moment can be several times too large, and even a large one may not be real.", "Without a U, r²SCAN can turn an insulating oxide or halide with moments into a metal."], "caution": "Some of these results are doubtful; see the notes after them.", "structure": {"origin_choice": 2, "cell": {"a": 3.136, "b": 4.179, "c": 6.724}, "sites": [["Ni", "2a", 0.25, 0.25, 0.2108], ["Sb", "2a", 0.25, 0.25, 0.8141], ["F", "2a", 0.25, 0.25, 0.4994]], "relaxed_in": "r²SCAN", "starting_structure": "a calculated one from the Open Quantum Materials Database"}, "values": {"magnetic_order": "ferromagnetic", "kind_of_order_is_decided_in_this_method": false, "net_moment_μB_per_formula_unit": 0.18, "magnetisation_T": 0.048, "site_moments_μB": {"Ni": 0.23}, "spin_polarisation_at_fermi_level_percent": -32, "with_spin_orbit": {"sizes_of_spin_moments_μB": {"Ni": 0.32}, "net_spin_moment_μB_per_formula_unit": 0.27}, "without_it_on_the_same_k_points": {"sizes_of_spin_moments_μB": {"Ni": 0.31}, "net_spin_moment_μB_per_formula_unit": 0.26}, "list_of_orders": [{"order": "parallel spins (0.3 μB on Ni)", "energy_meV_per_magnetic_atom": 0}, {"order": "spins opposed in none of the Ni–Ni pairs at 3.15 Å and all at 4.68 Å", "energy_meV_per_magnetic_atom": 7.9}, {"order": "no moments", "energy_meV_per_magnetic_atom": 8.1}, {"order": "spins opposed in all of the Ni–Ni pairs at 3.15 Å and half at 4.68 Å", "energy_meV_per_magnetic_atom": 11.1}]}, "ground_state": {"method": "r²SCAN", "program": "dft", "energy_above_hull_meV_per_atom": 410}, "notes_on_the_results": {"notes": ["By their coarse meshes of k-points, the list's energies can be several meV off.", "The polarisation is averaged over about 0.1 eV, and is negative since it favours the minority spin.", "The crystal's relaxation began in space group Pmn2_1 with 6 atoms in the primitive cell, and ended within 0.03 Å of the higher symmetry of space group Pmmn.", "The magnetic order is undecided, since the lowest states are too close to rank with confidence. The values are for one of them. DFT often gives a metal weak moments that the real one lacks, so this one's may not be real.", "This is the lowest state found from 11 collinear starts. The list's distances and energies, per Ni, are from rougher runs with fewer k-points, on the structure relaxed from parallel spins. With the two compared states relaxed and with the full k-points, the best other state lies 2.7 meV per Ni higher.", "Its states at the Fermi level have no value with spin–orbit coupling, since the ground state and the further runs with it and without it don't all have the same net moment, which may or may not be the coupling's doing."]}}